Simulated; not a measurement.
{"formula": "Li4Ta3NbO12", "space_group": "R3", "property": "lattice thermal conductivity", "of": {"temperature_K": 600}, "method": {"name": "the phonons' Boltzmann equation with three-phonon, four-phonon and isotope scattering, and wave-like tunnelling between branches, on forces from r²SCAN", "program": "The DFT code, phono3py 4.13 and FourPhonon 1.3, with our own scripts for the force constants", "known_error": "In our test of r²SCAN near 300 K on 7 crystals with such strongly damped phonons, it was typically a factor of 1.4 from the measured value, and mostly too low."}, "notes": ["The conductivity is the ordered model's. Scattering by disorder is left out, so the disordered alloy's may be several times lower, above all where it mixes unlike masses.", "The conductivity is a mean over directions, for the perfect lattice as it is at 0 K, whether or not that survives to this temperature.", "The force constants were fitted to the forces in 92 randomly displaced supercells, with Born charges found by perturbation theory with r²SCAN.", "The strongest bonds set the cubic forces' share, which says little of a loosely held atom.", "The carriers' medians are weighted by the heat that each mode carries, and that of the free path needn't be the product of the other two. These medians follow whichever modes still carry the heat, so more scattering can raise them.", "Branches are counted from the lowest at each wavevector.", "The phonons' mesh has 441 wavevectors, and a listed mode's share of the heat is that of all its equivalent wavevectors together. The modes nearest Γ also stand for the longer waves that the mesh misses, so their shares, and those of the lowest frequencies, depend on the mesh.", "Tunnelling between branches is in the conductivity, and is left out of the shares of the heat and of the medians. Tunnelling isn't calculated again for any figure in grains, with one isotope or without four-phonon scattering.", "The grains' walls are taken to scatter every phonon.", "Wavevectors q are in the reciprocal axes of the conventional cell.", "The values leave out spin–orbit coupling.", "The remaining notes are on the crystal's structure and ground state.", "In a wide-gap oxide of Ti, V, Nb, Ta, Mo or W, the gap in r²SCAN is typically 0 to 15% below the measured edge of absorption, by our tests."], "caution": "Some of these results are doubtful; see the notes after them.", "values": {"conductivity_W_per_m_K": 2.6, "conductivity_by_axis_W_per_m_K": {"a": 2.4, "b": 2.4, "c": 2.8}, "isotopically_pure_conductivity_W_per_m_K": 2.6, "conductivity_in_100_nm_grains_W_per_m_K": 2.3, "lattice_thermal_diffusivity_mm2_per_s": 0.7, "isochoric_heat_capacity_MJ_per_m3_K": 3.63, "heat_carriers": {"median_free_path_nm": 9.6, "median_speed_km_per_s": 3.1, "median_lifetime_ps": 2.8, "percent_of_heat_capacity_that_carries_half_the_heat": 0.7}, "frequency_below_which_heat_is_carried_cm-1": {"50%": 71, "90%": 178}, "percent_of_heat_by_frequency_cm-1": {"0 to 50": 29, "50 to 100": 42, "100 to 150": 18, "150 to 200": 2, "200 to 250": 1, "250 to 300": 1, "300 to 350": 1, "350 to 400": 1, "400 to 450": 2, "over 450": 4}, "percent_of_heat_by_branch": {"1": 21, "2": 24, "3": 23, "4": 7, "5": 8, "6": 4, "7 to 60": 13}, "modes_that_carry_the_most_heat": [{"branch": 3, "at": "q = (0, 0, 1/3)", "equivalent_wavevectors": 2, "frequency_cm-1": 27, "speed_km_per_s": 6.5, "lifetime_ps": 32, "percent_of_heat": 4.5}, {"branch": 3, "at": "q = (1/7, 0, 0)", "equivalent_wavevectors": 6, "frequency_cm-1": 62, "speed_km_per_s": 5.6, "lifetime_ps": 3.3, "percent_of_heat": 3.6}, {"branch": 2, "at": "q = (0, 1/7, 1/3)", "equivalent_wavevectors": 6, "frequency_cm-1": 45, "speed_km_per_s": 3.8, "lifetime_ps": 7.5, "percent_of_heat": 3.3}, {"branch": 2, "at": "q = (1/7, 0, 0)", "equivalent_wavevectors": 6, "frequency_cm-1": 42, "speed_km_per_s": 3.8, "lifetime_ps": 6.5, "percent_of_heat": 3.2}, {"branch": 3, "at": "q = (1/7, 0, 1/3)", "equivalent_wavevectors": 6, "frequency_cm-1": 71, "speed_km_per_s": 5.7, "lifetime_ps": 3.1, "percent_of_heat": 3.0}, {"branch": 1, "at": "q = (1/7, 0, 0)", "equivalent_wavevectors": 6, "frequency_cm-1": 37, "speed_km_per_s": 3.3, "lifetime_ps": 7.5, "percent_of_heat": 2.8}, {"branch": 2, "at": "q = (1/7, 0, 1/3)", "equivalent_wavevectors": 6, "frequency_cm-1": 40, "speed_km_per_s": 3.1, "lifetime_ps": 7.7, "percent_of_heat": 2.2}, {"branch": 1, "at": "q = (1/7, 0, 1/3)", "equivalent_wavevectors": 6, "frequency_cm-1": 38, "speed_km_per_s": 3.1, "lifetime_ps": 7.2, "percent_of_heat": 2.1}], "heat_capacity_weighted_anharmonic_linewidth_percent_of_frequency": 7.3, "that_linewidth_without_four_phonon_scattering_percent": 4.4, "cubic_forces_at_classical_thermal_displacements_percent_of_harmonic": 22, "four_phonon_percent_of_heat_carrying_phonons_scattering": 12, "tunnelling_percent_of_conductivity": 33}, "structure": {"cell": {"a": 5.136, "c": 27.638}, "sites": [["Li", "3a", 0, 0, 0], ["Li", "3a", 0, 0, 0.2489], ["Li", "3a", 0, 0, 0.4987], ["Li", "3a", 0, 0, 0.7482], ["Ta", "3a", 0, 0, 0.1405], ["Ta", "3a", 0, 0, 0.3905], ["Ta", "3a", 0, 0, 0.8904], ["Nb", "3a", 0, 0, 0.6402], ["O", "9b", 0.0459, 0.7025, 0.3567], ["O", "9b", 0.0469, 0.3439, 0.1067], ["O", "9b", 0.0469, 0.3436, 0.6066], ["O", "9b", 0.0471, 0.703, 0.8567]], "relaxed_in": "r²SCAN", "starting_structure": "an ordered model of a disordered alloy, made by putting other elements into a structure from the Materials Project or the Crystallography Open Database and relaxing it with the learned potential PET-OMat"}, "ground_state": {"method": "r²SCAN", "program": "dft", "energy_above_hull_meV_per_atom": 1, "magnetic_order": "none"}, "notes_on_the_results": {"notes": ["The conductivity would be 10% higher without four-phonon scattering, and unchanged in the relaxation-time approximation.", "Our own correction for the longest sound waves, which phono3py's mesh samples poorly, gives 5% of the conductivity.", "At 600 K its phonons are strongly damped. Heat then also shifts their frequencies, which is left out, and can change the value by a third or more.", "A separate calculation of its harmonic spectrum, by frozen waves, found no imaginary mode at its own wavevectors."]}, "run_times": {"this_property": ["Drawing of randomly displaced supercells: 4 s on 4 vCPUs (AMD EPYC).", "r²SCAN single point, 88 runs: from 6 s (60 atoms, 2×2×2 k-mesh) to 52 s (100 atoms, 2×2×2 k-mesh) on 16 vCPUs, summing to 20 min.", "r²SCAN single point, 8 runs: from 12 s (80 atoms, 3 k-points) to 17 s (60 atoms, 6 k-points) on 4 vCPUs (AMD EPYC), summing to 1.9 min.", "r²SCAN DFPT permittivity and Born charges with their ground state (20 atoms, 49 k-points, 49-point k-mesh for the density and further k-points of its own for the field's response): 16 s on 16 vCPUs (AMD EPYC).", "phono3py and FourPhonon, phonon Boltzmann transport with three-phonon scattering and randomly sampled four-phonon processes, after a fit of force constants to given forces (20 atoms, 441 three-phonon q-points): 8.6 min on 16 vCPUs (Intel Xeon).", "Together these used 7.8 vCPU-hours."]}}